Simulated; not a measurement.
{"series": "Dopants on 3.12% of the Ga sites of GaP (7.7×10²⁰ cm⁻³)", "what_changes": "the dopant", "about": "These values are gathered from the members' own records, and the series may have further members that aren't given here. A pair of members is compared in the methods that have both. The methods disagree on it if two put it in opposite orders, each by more than any stated margin, and it's otherwise too close to tell if one is within that margin. Signs are counted likewise. A percentage is null where the mean size is within the margin. Agreement between methods doesn't show that they're right.", "quantities": [{"quantity": "free electrons for each dopant, with holes negative", "methods_and_checks": ["Plane-wave PAW calculations in VASP 6.6.1 (our patched build) of ordered supercells with the undoped lattice, on r²SCAN's structures (with rVV10 in a layered host), with no spin–orbit coupling. Our own script unfolds their bands onto the host's."], "members": [{"member": "Be", "HSE06": -1.0, "r²SCAN": -1.0, "TASK": -1.0, "LAK": -1.0}, {"member": "B", "HSE06": 0.0, "r²SCAN": 0.0, "TASK": 0.0, "LAK": 0.0}, {"member": "C", "note": "In TASK and LAK a band edge isn't well defined.", "r²SCAN": 0.0, "TASK": 0.0, "LAK": 0.0}, {"member": "Mg", "HSE06": -1.0, "r²SCAN": -1.0, "TASK": -1.0, "LAK": -1.0}, {"member": "Al", "HSE06": 0.0, "r²SCAN": 0.0, "TASK": 0.0, "LAK": 0.0}, {"member": "Si", "HSE06": 1.0, "r²SCAN": 1.0, "TASK": 1.0, "LAK": 1.0}, {"member": "Sc", "HSE06": 0.0, "r²SCAN": 0.0, "TASK": 0.0, "LAK": 0.0}, {"member": "Zn", "HSE06": -1.0, "r²SCAN": -1.0, "TASK": -1.0, "LAK": -1.0}, {"member": "Ge", "note": "In r²SCAN, TASK and LAK its carriers are neither clearly free nor clearly bound. In r²SCAN, TASK and LAK a band edge isn't well defined."}, {"member": "Cd", "HSE06": -1.0, "r²SCAN": -1.0, "TASK": -1.0, "LAK": -1.0}, {"member": "In", "HSE06": 0.0, "r²SCAN": 0.0, "TASK": 0.0, "LAK": 0.0}, {"member": "Sn", "HSE06": 1.0, "r²SCAN": 1.0, "TASK": 1.0, "LAK": 1.0}, {"member": "Tl", "HSE06": 0.0, "r²SCAN": 0.0, "TASK": 0.0, "LAK": 0.0}], "agreement": {"margin": 0.15, "all methods": {"on_each_member's_sign": {"agree": 6, "disagree": 0, "too_close_to_tell": 6}, "on_each_pair's_order": {"agree": 44, "disagree": 0, "too_close_to_tell": 22}}, "TASK against r²SCAN": {"on_each_member's_sign": {"agree": 6, "disagree": 0, "too_close_to_tell": 6}, "on_each_pair's_order": {"agree": 44, "disagree": 0, "too_close_to_tell": 22}, "mean_difference": 0.0, "mean_absolute_difference_as_percent_of_the_mean_size": 0.0, "mean_absolute_difference_in_changes_between_members_as_percent_of_their_mean_size": 0.0}, "LAK against r²SCAN": {"on_each_member's_sign": {"agree": 6, "disagree": 0, "too_close_to_tell": 6}, "on_each_pair's_order": {"agree": 44, "disagree": 0, "too_close_to_tell": 22}, "mean_difference": 0.0, "mean_absolute_difference_as_percent_of_the_mean_size": 0.0, "mean_absolute_difference_in_changes_between_members_as_percent_of_their_mean_size": 0.0}, "HSE06 against r²SCAN": {"on_each_member's_sign": {"agree": 6, "disagree": 0, "too_close_to_tell": 5}, "on_each_pair's_order": {"agree": 38, "disagree": 0, "too_close_to_tell": 17}, "mean_difference": 0.0, "mean_absolute_difference_as_percent_of_the_mean_size": 0.0, "mean_absolute_difference_in_changes_between_members_as_percent_of_their_mean_size": 0.0}}}, {"quantity": "the change in the gap between the host's band edges, at the undoped lattice, in eV", "methods_and_checks": ["Plane-wave PAW calculations in VASP 6.6.1 (our patched build) of ordered supercells with the undoped lattice, on r²SCAN's structures (with rVV10 in a layered host), with no spin–orbit coupling. Our own script unfolds their bands onto the host's. None of these functionals has the carriers' dynamical screening, which narrows a real doped crystal's gap, and only the hybrid has part of their exchange. The gap's narrowing by carriers missed our check: for Si in β-Ga₂O₃ and Zn in GaAs, HSE06 gave only about 12% of that inferred from measurements, and the meta-GGAs about 5%. For 11 isovalent dopants in tetrahedral hosts and In₂O₃, HSE06's change of gap, with the lattice free, always had the measured sign, and a median error of 0.02 eV, or 18% (15 to 34% in the meta-GGAs). It missed our check on the differences between one host's dopants. The array's shape matters. For 147 dopants in two shapes of cell, scaled to one concentration, r²SCAN's change of gap differed by a median of 0.012 eV (28% of it), and for one in ten by over 0.04 eV, or more than its own size. The edges are the host's own, at Γ and at 0.86 of the way from Γ to X, and each is the mean of any states that the dopant splits, at one k-point of the cell. Its own states, a split-off one or another valley may lie further into the gap."], "members": [{"member": "Be", "HSE06": -0.023, "r²SCAN": 0.003, "TASK": -0.006, "LAK": -0.001}, {"member": "B", "HSE06": -0.034, "r²SCAN": -0.04, "TASK": -0.057, "LAK": -0.046}, {"member": "C", "note": "In TASK and LAK a band edge isn't well defined.", "r²SCAN": -0.059}, {"member": "Mg", "HSE06": -0.033, "r²SCAN": -0.01, "TASK": -0.011, "LAK": -0.01}, {"member": "Al", "HSE06": 0.003, "r²SCAN": 0.005, "TASK": 0.005, "LAK": 0.006}, {"member": "Si", "HSE06": -0.063, "r²SCAN": -0.053, "TASK": -0.082, "LAK": -0.058}, {"member": "Sc", "HSE06": -0.027, "r²SCAN": -0.062, "TASK": -0.11, "LAK": -0.115}, {"member": "Zn", "HSE06": -0.048, "r²SCAN": -0.028, "TASK": -0.035, "LAK": -0.034}, {"member": "Ge", "note": "In r²SCAN, TASK and LAK its carriers are neither clearly free nor clearly bound. In r²SCAN, TASK and LAK a band edge isn't well defined."}, {"member": "Cd", "HSE06": -0.086, "r²SCAN": -0.065, "TASK": -0.075, "LAK": -0.074}, {"member": "In", "HSE06": -0.014, "r²SCAN": 0.006, "TASK": -0.014, "LAK": 0.006}, {"member": "Sn", "HSE06": -0.053, "r²SCAN": -0.04, "TASK": -0.081, "LAK": -0.037}, {"member": "Tl", "HSE06": -0.035, "r²SCAN": -0.035, "TASK": -0.062, "LAK": -0.044}], "agreement": {"margin": 0.01, "all methods": {"on_each_member's_sign": {"agree": 7, "disagree": 0, "too_close_to_tell": 4}, "on_each_pair's_order": {"agree": 31, "disagree": 6, "too_close_to_tell": 18}}, "HSE06 against r²SCAN": {"on_each_member's_sign": {"agree": 7, "disagree": 0, "too_close_to_tell": 4}, "on_each_pair's_order": {"agree": 34, "disagree": 3, "too_close_to_tell": 18}, "mean_difference": -0.00855, "mean_absolute_difference_as_percent_of_the_mean_size": 50.7, "mean_absolute_difference_in_changes_between_members_as_percent_of_their_mean_size": 61.4}, "TASK against r²SCAN": {"on_each_member's_sign": {"agree": 7, "disagree": 0, "too_close_to_tell": 4}, "on_each_pair's_order": {"agree": 41, "disagree": 0, "too_close_to_tell": 14}, "mean_difference": -0.019, "mean_absolute_difference_as_percent_of_the_mean_size": 60.2, "mean_absolute_difference_in_changes_between_members_as_percent_of_their_mean_size": 59.3}, "LAK against r²SCAN": {"on_each_member's_sign": {"agree": 7, "disagree": 0, "too_close_to_tell": 4}, "on_each_pair's_order": {"agree": 44, "disagree": 0, "too_close_to_tell": 11}, "mean_difference": -0.008, "mean_absolute_difference_as_percent_of_the_mean_size": 27.7, "mean_absolute_difference_in_changes_between_members_as_percent_of_their_mean_size": 41.8}}}, {"quantity": "the change in the gap once the lattice is free, in eV", "methods_and_checks": ["Plane-wave PAW calculations in VASP 6.6.1 (our patched build) of ordered supercells with the undoped lattice, on r²SCAN's structures (with rVV10 in a layered host), with no spin–orbit coupling. Our own script unfolds their bands onto the host's. None of these functionals has the carriers' dynamical screening, which narrows a real doped crystal's gap, and only the hybrid has part of their exchange. The gap's narrowing by carriers missed our check: for Si in β-Ga₂O₃ and Zn in GaAs, HSE06 gave only about 12% of that inferred from measurements, and the meta-GGAs about 5%. For 11 isovalent dopants in tetrahedral hosts and In₂O₃, HSE06's change of gap, with the lattice free, always had the measured sign, and a median error of 0.02 eV, or 18% (15 to 34% in the meta-GGAs). It missed our check on the differences between one host's dopants. The array's shape matters. For 147 dopants in two shapes of cell, scaled to one concentration, r²SCAN's change of gap differed by a median of 0.012 eV (28% of it), and for one in ten by over 0.04 eV, or more than its own size. The edges are the host's own, at Γ and at 0.86 of the way from Γ to X, and each is the mean of any states that the dopant splits, at one k-point of the cell. Its own states, a split-off one or another valley may lie further into the gap. To that is added the undoped host's change of gap, in r²SCAN, under the strain that would free the doped cell."], "members": [{"member": "Be", "HSE06": -0.037, "r²SCAN": -0.012, "TASK": -0.021, "LAK": -0.016}, {"member": "B", "HSE06": -0.06, "r²SCAN": -0.066, "TASK": -0.083, "LAK": -0.073}, {"member": "C", "note": "In TASK and LAK a band edge isn't well defined.", "r²SCAN": -0.087}, {"member": "Mg", "HSE06": -0.024, "r²SCAN": -0.001, "TASK": -0.002, "LAK": -0.001}, {"member": "Al", "HSE06": 0.004, "r²SCAN": 0.006, "TASK": 0.006, "LAK": 0.007}, {"member": "Si", "HSE06": -0.069, "r²SCAN": -0.06, "TASK": -0.089, "LAK": -0.064}, {"member": "Sc", "HSE06": -0.011, "r²SCAN": -0.047, "TASK": -0.094, "LAK": -0.099}, {"member": "Zn", "HSE06": -0.05, "r²SCAN": -0.03, "TASK": -0.037, "LAK": -0.035}, {"member": "Ge", "note": "In r²SCAN, TASK and LAK its carriers are neither clearly free nor clearly bound. In r²SCAN, TASK and LAK a band edge isn't well defined."}, {"member": "Cd", "HSE06": -0.075, "r²SCAN": -0.054, "TASK": -0.064, "LAK": -0.063}, {"member": "In", "HSE06": 0.0, "r²SCAN": 0.02, "TASK": 0.0, "LAK": 0.019}, {"member": "Sn", "HSE06": -0.041, "r²SCAN": -0.028, "TASK": -0.069, "LAK": -0.025}, {"member": "Tl", "HSE06": -0.019, "r²SCAN": -0.019, "TASK": -0.046, "LAK": -0.028}], "agreement": {"margin": 0.01, "all methods": {"on_each_member's_sign": {"agree": 8, "disagree": 0, "too_close_to_tell": 3}, "on_each_pair's_order": {"agree": 33, "disagree": 9, "too_close_to_tell": 13}}, "HSE06 against r²SCAN": {"on_each_member's_sign": {"agree": 8, "disagree": 0, "too_close_to_tell": 3}, "on_each_pair's_order": {"agree": 38, "disagree": 5, "too_close_to_tell": 12}, "mean_difference": -0.00827, "mean_absolute_difference_as_percent_of_the_mean_size": 51.0, "mean_absolute_difference_in_changes_between_members_as_percent_of_their_mean_size": 56.9}, "TASK against r²SCAN": {"on_each_member's_sign": {"agree": 8, "disagree": 0, "too_close_to_tell": 3}, "on_each_pair's_order": {"agree": 42, "disagree": 1, "too_close_to_tell": 12}, "mean_difference": -0.0189, "mean_absolute_difference_as_percent_of_the_mean_size": 60.6, "mean_absolute_difference_in_changes_between_members_as_percent_of_their_mean_size": 54.3}, "LAK against r²SCAN": {"on_each_member's_sign": {"agree": 9, "disagree": 0, "too_close_to_tell": 2}, "on_each_pair's_order": {"agree": 43, "disagree": 2, "too_close_to_tell": 10}, "mean_difference": -0.00791, "mean_absolute_difference_as_percent_of_the_mean_size": 27.7, "mean_absolute_difference_in_changes_between_members_as_percent_of_their_mean_size": 38.0}}}, {"quantity": "the Fermi level's depth into the valence band, in eV", "methods_and_checks": ["Plane-wave PAW calculations in VASP 6.6.1 (our patched build) of ordered supercells with the undoped lattice, on r²SCAN's structures (with rVV10 in a layered host), with no spin–orbit coupling. Our own script unfolds their bands onto the host's. The rise of the absorption edge, or of the Fermi level over the valence edge, missed our check: for 10 donors in oxides and GaN, HSE06's was always above the measured one, by a median of 0.24 eV, or 82%, and the meta-GGAs' by 0.23 to 0.29 eV. It had the right order in 39 of the 41 pairs of one lab's samples that differ by over 0.05 eV. Between two shapes of cell, for 120 donors and acceptors in r²SCAN, the dopant's effect on the Fermi level differed by a median of 0.006 eV (2% of its depth), and for one in ten by over 0.04 eV (9%). Its effect on the mass differed by under 4% of the mass for nine in ten."], "members": [{"member": "Be", "HSE06": 0.22, "r²SCAN": 0.212, "TASK": 0.225, "LAK": 0.204}, {"member": "Mg", "HSE06": 0.208, "r²SCAN": 0.2, "TASK": 0.211, "LAK": 0.191}, {"member": "Zn", "HSE06": 0.216, "r²SCAN": 0.208, "TASK": 0.22, "LAK": 0.198}, {"member": "Cd", "HSE06": 0.204, "r²SCAN": 0.196, "TASK": 0.207, "LAK": 0.185}], "agreement": {"margin": 0.03, "all methods": {"on_each_member's_sign": {"agree": 4, "disagree": 0}, "on_each_pair's_order": {"agree": 0, "disagree": 0, "too_close_to_tell": 6}}, "r²SCAN against HSE06": {"on_each_member's_sign": {"agree": 4, "disagree": 0}, "on_each_pair's_order": {"agree": 0, "disagree": 0, "too_close_to_tell": 6}, "mean_difference": -0.008, "mean_absolute_difference_as_percent_of_the_mean_size": 3.8, "mean_absolute_difference_in_changes_between_members_as_percent_of_their_mean_size": null}, "TASK against HSE06": {"on_each_member's_sign": {"agree": 4, "disagree": 0}, "on_each_pair's_order": {"agree": 0, "disagree": 0, "too_close_to_tell": 6}, "mean_difference": 0.00375, "mean_absolute_difference_as_percent_of_the_mean_size": 1.8, "mean_absolute_difference_in_changes_between_members_as_percent_of_their_mean_size": null}, "LAK against HSE06": {"on_each_member's_sign": {"agree": 4, "disagree": 0}, "on_each_pair's_order": {"agree": 0, "disagree": 0, "too_close_to_tell": 6}, "mean_difference": -0.0175, "mean_absolute_difference_as_percent_of_the_mean_size": 8.3, "mean_absolute_difference_in_changes_between_members_as_percent_of_their_mean_size": null}}}, {"quantity": "the holes' optical mass, in free electron masses", "methods_and_checks": ["Plane-wave PAW calculations in VASP 6.6.1 (our patched build) of ordered supercells with the undoped lattice, on r²SCAN's structures (with rVV10 in a layered host), with no spin–orbit coupling. Our own script unfolds their bands onto the host's. The masses missed our check against measured plasma energies: for 10 pairs of host and dopant, HSE06's median error was 32%, and the meta-GGAs' 19 to 34%. In HSE06, Mo in In₂O₃ got no mass, and counts as a miss. P in Ge was within 1%, Sn in In₂O₃ about 10% too light, C in GaAs 45% too heavy, and Nb in SrTiO₃ 65% too light. Two labs' masses for Al in ZnO themselves differ by a factor of 1.8. Between two shapes of cell, for 120 donors and acceptors in r²SCAN, the dopant's effect on the Fermi level differed by a median of 0.006 eV (2% of its depth), and for one in ten by over 0.04 eV (9%). Its effect on the mass differed by under 4% of the mass for nine in ten."], "members": [{"member": "Be", "HSE06": 0.447, "r²SCAN": 0.456, "TASK": 0.436, "LAK": 0.486}, {"member": "Mg", "HSE06": 0.463, "r²SCAN": 0.475, "TASK": 0.457, "LAK": 0.508}, {"member": "Zn", "HSE06": 0.446, "r²SCAN": 0.455, "TASK": 0.436, "LAK": 0.487}, {"member": "Cd", "HSE06": 0.457, "r²SCAN": 0.468, "TASK": 0.45, "LAK": 0.503}], "agreement": {"margin": 0.04, "all methods": {"on_each_member's_sign": {"agree": 4, "disagree": 0}, "on_each_pair's_order": {"agree": 0, "disagree": 0, "too_close_to_tell": 6}}, "r²SCAN against HSE06": {"on_each_member's_sign": {"agree": 4, "disagree": 0}, "on_each_pair's_order": {"agree": 0, "disagree": 0, "too_close_to_tell": 6}, "mean_difference": 0.0102, "mean_absolute_difference_as_percent_of_the_mean_size": 2.3, "mean_absolute_difference_in_changes_between_members_as_percent_of_their_mean_size": null}, "TASK against HSE06": {"on_each_member's_sign": {"agree": 4, "disagree": 0}, "on_each_pair's_order": {"agree": 0, "disagree": 0, "too_close_to_tell": 6}, "mean_difference": -0.0085, "mean_absolute_difference_as_percent_of_the_mean_size": 1.9, "mean_absolute_difference_in_changes_between_members_as_percent_of_their_mean_size": null}, "LAK against HSE06": {"on_each_member's_sign": {"agree": 4, "disagree": 0}, "on_each_pair's_order": {"agree": 0, "disagree": 0, "too_close_to_tell": 6}, "mean_difference": 0.0427, "mean_absolute_difference_as_percent_of_the_mean_size": 9.4, "mean_absolute_difference_in_changes_between_members_as_percent_of_their_mean_size": null}}}, {"quantity": "the holes' optical mass over that of the undoped host's rigid bands with as many, less one, in %", "methods_and_checks": ["Plane-wave PAW calculations in VASP 6.6.1 (our patched build) of ordered supercells with the undoped lattice, on r²SCAN's structures (with rVV10 in a layered host), with no spin–orbit coupling. Our own script unfolds their bands onto the host's. Between two shapes of cell, for 120 donors and acceptors in r²SCAN, the dopant's effect on the Fermi level differed by a median of 0.006 eV (2% of its depth), and for one in ten by over 0.04 eV (9%). Its effect on the mass differed by under 4% of the mass for nine in ten."], "members": [{"member": "Be", "HSE06": 0.0, "r²SCAN": 1.0, "TASK": 1.0, "LAK": 1.0}, {"member": "Mg", "HSE06": 4.0, "r²SCAN": 6.0, "TASK": 6.0, "LAK": 6.0}, {"member": "Zn", "HSE06": 0.0, "r²SCAN": 1.0, "TASK": 1.0, "LAK": 2.0}, {"member": "Cd", "HSE06": 3.0, "r²SCAN": 4.0, "TASK": 5.0, "LAK": 5.0}], "agreement": {"margin": 8.0, "all methods": {"on_each_member's_sign": {"agree": 0, "disagree": 0, "too_close_to_tell": 4}, "on_each_pair's_order": {"agree": 0, "disagree": 0, "too_close_to_tell": 6}}, "r²SCAN against HSE06": {"on_each_member's_sign": {"agree": 0, "disagree": 0, "too_close_to_tell": 4}, "on_each_pair's_order": {"agree": 0, "disagree": 0, "too_close_to_tell": 6}, "mean_difference": 1.25, "mean_absolute_difference_as_percent_of_the_mean_size": null, "mean_absolute_difference_in_changes_between_members_as_percent_of_their_mean_size": null}, "TASK against HSE06": {"on_each_member's_sign": {"agree": 0, "disagree": 0, "too_close_to_tell": 4}, "on_each_pair's_order": {"agree": 0, "disagree": 0, "too_close_to_tell": 6}, "mean_difference": 1.5, "mean_absolute_difference_as_percent_of_the_mean_size": null, "mean_absolute_difference_in_changes_between_members_as_percent_of_their_mean_size": null}, "LAK against HSE06": {"on_each_member's_sign": {"agree": 0, "disagree": 0, "too_close_to_tell": 4}, "on_each_pair's_order": {"agree": 0, "disagree": 0, "too_close_to_tell": 6}, "mean_difference": 1.75, "mean_absolute_difference_as_percent_of_the_mean_size": null, "mean_absolute_difference_in_changes_between_members_as_percent_of_their_mean_size": null}}}, {"quantity": "the lattice's mean linear strain over the dopants' density, in Å³", "methods_and_checks": [{"for": ["Be", "B", "C", "Mg", "Al", "Sc", "Zn", "Ge", "Cd", "In", "Tl"], "about": "r²SCAN in VASP 6.6.1 (our patched build): the stress of an ordered supercell, relaxed at the undoped lattice, over the host's stiffness. Against measured lattices, for 17 dopants in Si, Ge, diamond, GaAs, GaSb and two oxides, the median error in the strain over the dopants' density was 0.25 Å³, or 9%, with every sign right, which passed our check. In those oxides, Nb's in SrTiO₃ was 1% too large, and Sn's in In₂O₃ 37% too small. It has no layered host."}, {"for": ["Si", "Sn"], "about": "r²SCAN in VASP 6.6.1 (our patched build): the stress of an ordered supercell, relaxed at the undoped lattice, over the host's stiffness. Against measured lattices, for 17 dopants in Si, Ge, diamond, GaAs, GaSb and two oxides, the median error in the strain over the dopants' density was 0.25 Å³, or 9%, with every sign right, which passed our check. In those oxides, Nb's in SrTiO₃ was 1% too large, and Sn's in In₂O₃ 37% too small. It has no layered host. "}], "members": [{"member": "Be", "r²SCAN": -3.75}, {"member": "B", "r²SCAN": -6.73}, {"member": "C", "note": "In TASK and LAK a band edge isn't well defined.", "r²SCAN": -7.03}, {"member": "Mg", "r²SCAN": 2.29}, {"member": "Al", "r²SCAN": 0.19}, {"member": "Si", "r²SCAN": -1.66}, {"member": "Sc", "r²SCAN": 4.05}, {"member": "Zn", "r²SCAN": -0.48}, {"member": "Ge", "note": "In r²SCAN, TASK and LAK its carriers are neither clearly free nor clearly bound. In r²SCAN, TASK and LAK a band edge isn't well defined.", "r²SCAN": 0.69}, {"member": "Cd", "r²SCAN": 2.85}, {"member": "In", "r²SCAN": 3.41}, {"member": "Sn", "r²SCAN": 3.14}, {"member": "Tl", "r²SCAN": 4.14}]}, {"quantity": "the scattering potential for holes, in eV Å³", "methods_and_checks": ["Plane-wave PAW calculations in VASP 6.6.1 (our patched build) of ordered supercells with the undoped lattice, on r²SCAN's structures (with rVV10 in a layered host), with no spin–orbit coupling. Our own script unfolds their bands onto the host's. The array folds host states near the valence edge onto each other, and the dopant's self-consistent potential mixes them. The scattering potential is the root-mean-square matrix element between those that first become nearly level, about 0.27 eV from the edge and 0.58 Å⁻¹ apart, times the cell's volume. Where a second band is nearly level at the same wavevector, the mean includes the element with it too, which may be zero by symmetry. In the Born approximation the rate of scattering between them goes as its square. It isn't a mobility, and says nothing of scattering between other states. It's left out where the dopant mixes them strongly with further levels. It hasn't been checked against measurements."], "members": [{"member": "Be", "HSE06": 21.0, "r²SCAN": 21.0, "TASK": 23.0, "LAK": 22.0}, {"member": "Mg", "HSE06": 46.0, "r²SCAN": 45.0, "TASK": 47.0, "LAK": 47.0}, {"member": "Zn", "HSE06": 47.0, "r²SCAN": 47.0, "TASK": 51.0, "LAK": 51.0}, {"member": "Cd", "HSE06": 84.0, "r²SCAN": 81.0, "TASK": 87.0, "LAK": 87.0}], "agreement": {"margin": 10.0, "all methods": {"on_each_member's_sign": {"agree": 4, "disagree": 0}, "on_each_pair's_order": {"agree": 5, "disagree": 0, "too_close_to_tell": 1}}, "r²SCAN against HSE06": {"on_each_member's_sign": {"agree": 4, "disagree": 0}, "on_each_pair's_order": {"agree": 5, "disagree": 0, "too_close_to_tell": 1}, "mean_difference": -1.0, "mean_absolute_difference_as_percent_of_the_mean_size": 2.0, "mean_absolute_difference_in_changes_between_members_as_percent_of_their_mean_size": 5.3}, "TASK against HSE06": {"on_each_member's_sign": {"agree": 4, "disagree": 0}, "on_each_pair's_order": {"agree": 5, "disagree": 0, "too_close_to_tell": 1}, "mean_difference": 2.5, "mean_absolute_difference_as_percent_of_the_mean_size": 5.1, "mean_absolute_difference_in_changes_between_members_as_percent_of_their_mean_size": 5.3}, "LAK against HSE06": {"on_each_member's_sign": {"agree": 4, "disagree": 0}, "on_each_pair's_order": {"agree": 5, "disagree": 0, "too_close_to_tell": 1}, "mean_difference": 2.25, "mean_absolute_difference_as_percent_of_the_mean_size": 4.5, "mean_absolute_difference_in_changes_between_members_as_percent_of_their_mean_size": 5.8}}}, {"quantity": "the gap between the cell's own filled and empty bands, at the undoped lattice, in eV", "methods_and_checks": ["Plane-wave PAW calculations in VASP 6.6.1 (our patched build) of ordered supercells with the undoped lattice, on r²SCAN's structures (with rVV10 in a layered host), with no spin–orbit coupling. Our own script unfolds their bands onto the host's. It's over the k-points that were run, and counts the dopant's own bands. It's negative where they overlap, and isn't given where the carriers are clearly free or a band is partly filled. "], "members": [{"member": "B", "HSE06": 2.228, "r²SCAN": 1.792, "TASK": 2.308, "LAK": 2.199}, {"member": "C", "note": "In TASK and LAK a band edge isn't well defined."}, {"member": "Al", "HSE06": 2.265, "r²SCAN": 1.855, "TASK": 2.367, "LAK": 2.252}, {"member": "Sc", "HSE06": 2.236, "r²SCAN": 1.787, "TASK": 2.251, "LAK": 2.13}, {"member": "Ge", "note": "In r²SCAN, TASK and LAK its carriers are neither clearly free nor clearly bound. In r²SCAN, TASK and LAK a band edge isn't well defined."}, {"member": "In", "HSE06": 2.248, "r²SCAN": 1.849, "TASK": 2.349, "LAK": 2.242}, {"member": "Tl", "HSE06": 2.227, "r²SCAN": 1.815, "TASK": 2.26, "LAK": 2.201}], "agreement": {"margin": 0.01, "all methods": {"on_each_member's_sign": {"agree": 5, "disagree": 0}, "on_each_pair's_order": {"agree": 6, "disagree": 1, "too_close_to_tell": 3}}, "r²SCAN against HSE06": {"on_each_member's_sign": {"agree": 5, "disagree": 0}, "on_each_pair's_order": {"agree": 6, "disagree": 0, "too_close_to_tell": 4}, "mean_difference": -0.421, "mean_absolute_difference_as_percent_of_the_mean_size": 18.8, "mean_absolute_difference_in_changes_between_members_as_percent_of_their_mean_size": 131.2}, "TASK against HSE06": {"on_each_member's_sign": {"agree": 5, "disagree": 0}, "on_each_pair's_order": {"agree": 7, "disagree": 0, "too_close_to_tell": 3}, "mean_difference": 0.0662, "mean_absolute_difference_as_percent_of_the_mean_size": 3.0, "mean_absolute_difference_in_changes_between_members_as_percent_of_their_mean_size": 252.1}, "LAK against HSE06": {"on_each_member's_sign": {"agree": 5, "disagree": 0}, "on_each_pair's_order": {"agree": 6, "disagree": 0, "too_close_to_tell": 4}, "mean_difference": -0.036, "mean_absolute_difference_as_percent_of_the_mean_size": 1.6, "mean_absolute_difference_in_changes_between_members_as_percent_of_their_mean_size": 225.0}}}, {"quantity": "the Fermi level's depth into the conduction band, in eV", "methods_and_checks": ["Plane-wave PAW calculations in VASP 6.6.1 (our patched build) of ordered supercells with the undoped lattice, on r²SCAN's structures (with rVV10 in a layered host), with no spin–orbit coupling. Our own script unfolds their bands onto the host's. The rise of the absorption edge, or of the Fermi level over the valence edge, missed our check: for 10 donors in oxides and GaN, HSE06's was always above the measured one, by a median of 0.24 eV, or 82%, and the meta-GGAs' by 0.23 to 0.29 eV. It had the right order in 39 of the 41 pairs of one lab's samples that differ by over 0.05 eV. Between two shapes of cell, for 120 donors and acceptors in r²SCAN, the dopant's effect on the Fermi level differed by a median of 0.006 eV (2% of its depth), and for one in ten by over 0.04 eV (9%). Its effect on the mass differed by under 4% of the mass for nine in ten."], "members": [{"member": "Si", "HSE06": 0.224, "r²SCAN": 0.208, "TASK": 0.216, "LAK": 0.202}, {"member": "Sn", "HSE06": 0.224, "r²SCAN": 0.208, "TASK": 0.211, "LAK": 0.203}], "agreement": {"margin": 0.03, "all methods": {"on_each_member's_sign": {"agree": 2, "disagree": 0}, "on_each_pair's_order": {"agree": 0, "disagree": 0, "too_close_to_tell": 1}}, "r²SCAN against HSE06": {"on_each_member's_sign": {"agree": 2, "disagree": 0}, "on_each_pair's_order": {"agree": 0, "disagree": 0, "too_close_to_tell": 1}, "mean_difference": -0.016, "mean_absolute_difference_as_percent_of_the_mean_size": 7.1, "mean_absolute_difference_in_changes_between_members_as_percent_of_their_mean_size": null}, "TASK against HSE06": {"on_each_member's_sign": {"agree": 2, "disagree": 0}, "on_each_pair's_order": {"agree": 0, "disagree": 0, "too_close_to_tell": 1}, "mean_difference": -0.0105, "mean_absolute_difference_as_percent_of_the_mean_size": 4.7, "mean_absolute_difference_in_changes_between_members_as_percent_of_their_mean_size": null}, "LAK against HSE06": {"on_each_member's_sign": {"agree": 2, "disagree": 0}, "on_each_pair's_order": {"agree": 0, "disagree": 0, "too_close_to_tell": 1}, "mean_difference": -0.0215, "mean_absolute_difference_as_percent_of_the_mean_size": 9.6, "mean_absolute_difference_in_changes_between_members_as_percent_of_their_mean_size": null}}}, {"quantity": "the electrons' optical mass, in free electron masses", "methods_and_checks": ["Plane-wave PAW calculations in VASP 6.6.1 (our patched build) of ordered supercells with the undoped lattice, on r²SCAN's structures (with rVV10 in a layered host), with no spin–orbit coupling. Our own script unfolds their bands onto the host's. The masses missed our check against measured plasma energies: for 10 pairs of host and dopant, HSE06's median error was 32%, and the meta-GGAs' 19 to 34%. In HSE06, Mo in In₂O₃ got no mass, and counts as a miss. P in Ge was within 1%, Sn in In₂O₃ about 10% too light, C in GaAs 45% too heavy, and Nb in SrTiO₃ 65% too light. Two labs' masses for Al in ZnO themselves differ by a factor of 1.8. Between two shapes of cell, for 120 donors and acceptors in r²SCAN, the dopant's effect on the Fermi level differed by a median of 0.006 eV (2% of its depth), and for one in ten by over 0.04 eV (9%). Its effect on the mass differed by under 4% of the mass for nine in ten."], "members": [{"member": "Si", "HSE06": 0.435, "r²SCAN": 0.438, "TASK": 0.423, "LAK": 0.468}, {"member": "Sn", "HSE06": 0.427, "r²SCAN": 0.434, "TASK": 0.449, "LAK": 0.464}], "agreement": {"margin": 0.03, "all methods": {"on_each_member's_sign": {"agree": 2, "disagree": 0}, "on_each_pair's_order": {"agree": 0, "disagree": 0, "too_close_to_tell": 1}}, "r²SCAN against HSE06": {"on_each_member's_sign": {"agree": 2, "disagree": 0}, "on_each_pair's_order": {"agree": 0, "disagree": 0, "too_close_to_tell": 1}, "mean_difference": 0.005, "mean_absolute_difference_as_percent_of_the_mean_size": 1.2, "mean_absolute_difference_in_changes_between_members_as_percent_of_their_mean_size": null}, "TASK against HSE06": {"on_each_member's_sign": {"agree": 2, "disagree": 0}, "on_each_pair's_order": {"agree": 0, "disagree": 0, "too_close_to_tell": 1}, "mean_difference": 0.005, "mean_absolute_difference_as_percent_of_the_mean_size": 3.9, "mean_absolute_difference_in_changes_between_members_as_percent_of_their_mean_size": null}, "LAK against HSE06": {"on_each_member's_sign": {"agree": 2, "disagree": 0}, "on_each_pair's_order": {"agree": 0, "disagree": 0, "too_close_to_tell": 1}, "mean_difference": 0.035, "mean_absolute_difference_as_percent_of_the_mean_size": 8.1, "mean_absolute_difference_in_changes_between_members_as_percent_of_their_mean_size": null}}}, {"quantity": "the electrons' optical mass over that of the undoped host's rigid bands with as many, less one, in %", "methods_and_checks": ["Plane-wave PAW calculations in VASP 6.6.1 (our patched build) of ordered supercells with the undoped lattice, on r²SCAN's structures (with rVV10 in a layered host), with no spin–orbit coupling. Our own script unfolds their bands onto the host's. Between two shapes of cell, for 120 donors and acceptors in r²SCAN, the dopant's effect on the Fermi level differed by a median of 0.006 eV (2% of its depth), and for one in ten by over 0.04 eV (9%). Its effect on the mass differed by under 4% of the mass for nine in ten."], "members": [{"member": "Si", "HSE06": 4.0, "r²SCAN": 5.0, "TASK": 6.0, "LAK": 6.0}, {"member": "Sn", "HSE06": 2.0, "r²SCAN": 4.0, "TASK": 12.0, "LAK": 5.0}], "agreement": {"margin": 8.0, "all methods": {"on_each_member's_sign": {"agree": 0, "disagree": 0, "too_close_to_tell": 2}, "on_each_pair's_order": {"agree": 0, "disagree": 0, "too_close_to_tell": 1}}, "r²SCAN against HSE06": {"on_each_member's_sign": {"agree": 0, "disagree": 0, "too_close_to_tell": 2}, "on_each_pair's_order": {"agree": 0, "disagree": 0, "too_close_to_tell": 1}, "mean_difference": 1.5, "mean_absolute_difference_as_percent_of_the_mean_size": null, "mean_absolute_difference_in_changes_between_members_as_percent_of_their_mean_size": null}, "TASK against HSE06": {"on_each_member's_sign": {"agree": 0, "disagree": 0, "too_close_to_tell": 2}, "on_each_pair's_order": {"agree": 0, "disagree": 0, "too_close_to_tell": 1}, "mean_difference": 6.0, "mean_absolute_difference_as_percent_of_the_mean_size": null, "mean_absolute_difference_in_changes_between_members_as_percent_of_their_mean_size": null}, "LAK against HSE06": {"on_each_member's_sign": {"agree": 0, "disagree": 0, "too_close_to_tell": 2}, "on_each_pair's_order": {"agree": 0, "disagree": 0, "too_close_to_tell": 1}, "mean_difference": 2.5, "mean_absolute_difference_as_percent_of_the_mean_size": null, "mean_absolute_difference_in_changes_between_members_as_percent_of_their_mean_size": null}}}]}